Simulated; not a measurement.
{"material": "amorphous SiO₂/largely crystalline HfO₂ with an oxide layer of 75% Sn and 25% Sr", "family": "dipole layers between amorphous silica and largely crystalline hafnia", "design": {"dopant": "Sr", "codopant": "Sn", "share": 75}, "added_cations_1e14_per_cm2": {"Sn": 5.44, "Sr": 1.81}, "method": "Learned potentials made this structure. NEP89 quenched the two films, and PET-MAD relaxed them, and then, with every mass set to 25 u, melted the middle of the stack at 5000 K, held it at 3200 K for 4.5 ps, cooled it to 1400 K in 9 ps and then to 100 K, and relaxed it. r²SCAN at 500 eV (PAW, Γ point, dipole correction) then relaxed it for up to 12 steps, towards 0.12 eV/Å. Atoms tagged 0 stayed where the potentials put them, and those tagged 2 moved as one body. The undoped stacks' and crystalline oxides' values were calculated beforehand in the DFT code, with the same PAW files. A threshold shift is the vacuum step of a blank, which is the same stack with a layer of HfO₂, less this stack's.", "check_against_measurements": "This method missed its check: for six elements, differences between mean shifts were 0.32 V off, where 0.25 was allowed and predicting no change gives 0.44. That supports a large change's direction, and not its size. The other quantities are unchecked. No measured shift was compared for Sn. Measured with Sr alone, in other stacks: the most negative of five caps of unknown dose (Kirsch et al., Applied Physics Letters, 2008), whose shifts were 0.25 to 0.6 V in size (Sivasubramani et al., VLSI Symposium 2007).", "limits": "There is no silicon channel, gate metal or fixed charge, and the layer was put at the interface by hand. The potentials have no explicit long-range electrostatics. PET-MAD's energies favour large dipoles more than r²SCAN's do, so it probably exaggerates differences between layers. The slab's free faces can set its gap. The melt's height is fixed by an assumed volume for each oxide, which the added thickness mostly repeats.", "note": "This is one small glass. Its step scatters from glass to glass by 0.6 to 1.2 V, depending on the layer, so only the mean of many is a prediction. A state's shares are as the DFT code divides it among the atoms, and another division would give other shares.", "zero_of_the_shifts": "The blank only adds HfO₂ to HfO₂, which should shift nothing, yet its vacuum step lies 0.26 ± 0.05 V from that of the stack with no layer, for an unknown cause. So the zero of these shifts is unsure by about that much, and those from the blank were mostly more negative than the measured ones.", "threshold_shift_of_all_cells_V": {"mean": -0.288, "standard_error": 0.073, "cells": 123, "mean_from_the_stack_with_no_layer": -0.022}, "r2SCAN": {"vacuum_step_hafnia_less_silica_eV": -1.75, "slab_gap_eV": 3.023, "highest_filled_state_shares": {"O": 0.96, "Si": 0.01, "Hf": 0.01, "Sn": 0.02, "Sr": 0.0}, "lowest_empty_state_shares": {"O": 0.58, "Si": 0.06, "Hf": 0.01, "Sn": 0.35, "Sr": 0.01}, "threshold_shift_V": 0.047, "largest_force_left_eV_per_angstrom": 0.058, "dopants": {"Sn": {"effective_coordination_number": 5.08, "oxygen_bond_angstrom": 2.038, "share_of_its_oxygens_on_Si": 0.58, "share_of_its_oxygens_on_Hf": 0.42}, "Sr": {"effective_coordination_number": 6.43, "oxygen_bond_angstrom": 2.609, "share_of_its_oxygens_on_Si": 0.43, "share_of_its_oxygens_on_Hf": 0.64}}, "Si_O_Si_bridges": 39, "oxygens_on_one_Si": 18, "O_O_bonds": 0}, "structure_from_the_learned_potentials": {"cell_angstrom": [10.5, 10.5, 29.0], "elements": "O O O O O Si Si Si Si O Si Si O O O O O O O O Si Si O O Si Si O O O O Si O O Si Si O O Si O O Si Si Si Si O Si O O O O O O Si Si O O O Si O O O O O Si O O O O O Si O O Hf O Hf Hf Hf Hf O O O O O O O O O O O Hf O O O O O O O O O O O O O O Hf Hf Hf O O O O O Hf Hf Hf O O O O O Hf Hf Hf Hf Hf Hf O Hf O Hf Hf O O O O O Hf Hf O O Hf O O O Sn O O O O Sn O O O O O O O Sn O Sn Sn O O Sr Sn Sr", "tags": "0110100111100100111001010110001111000011111110111000011100000000001110012211112111212112212221211212122112122121212112121221222211221111212221121111111111111111111111", "positions_angstrom": [[1.5, 6.109, 8.441], [8.086, 0.729, 11.874], [0.181, 0.914, 14.438], [9.453, 1.032, 5.114], [0.787, 6.319, 13.52], [4.208, 8.184, 6.119], [9.647, 2.476, 5.909], [6.977, 5.528, 15.405], [1.914, 7.512, 13.35], [3.566, 9.358, 10.217], [8.265, 4.506, 9.243], [3.072, 6.487, 8.308], [7.533, 4.379, 7.81], [10.133, 6.765, 16.329], [8.498, 3.562, 5.496], [2.8, 2.696, 7.433], [2.163, 1.734, 9.714], [10.405, 1.968, 11.249], [7.85, 8.514, 11.026], [9.347, 2.106, 7.472], [7.524, 4.675, 6.224], [8.897, 1.662, 10.779], [7.769, 8.031, 7.553], [1.268, 4.136, 10.835], [6.704, 9.218, 7.583], [10.457, 6.39, 8.628], [1.342, 8.927, 13.932], [3.265, 4.152, 5.349], [8.193, 6.123, 5.84], [9.105, 8.671, 5.313], [1.439, 2.478, 10.988], [6.336, 4.236, 16.164], [9.087, 0.58, 9.597], [7.115, 9.834, 11.774], [9.963, 10.041, 5.626], [0.976, 9.902, 5.106], [5.645, 8.907, 6.398], [2.952, 1.328, 8.298], [5.874, 0.008, 10.913], [2.222, 2.203, 12.376], [8.531, 7.06, 10.729], [3.561, 7.869, 10.915], [0.483, 9.877, 14.931], [3.323, 1.579, 16.754], [9.799, 4.912, 8.849], [2.338, 2.895, 5.877], [9.472, 9.367, 15.164], [3.613, 6.705, 9.801], [7.665, 5.863, 9.962], [3.351, 7.867, 7.472], [0.69, 3.065, 5.744], [9.98, 10.101, 7.248], [4.397, 5.188, 5.987], [4.905, 10.103, 9.678], [5.819, 9.031, 8.902], [2.105, 1.622, 17.982], [5.934, 4.643, 5.784], [2.359, 10.478, 5.721], [3.961, 5.355, 7.556], [3.424, 9.337, 5.299], [2.252, 0.192, 7.353], [2.692, 1.472, 5.127], [4.458, 0.77, 8.562], [8.807, 7.499, 6.446], [10.143, 7.243, 7.309], [4.354, 6.725, 5.372], [9.929, 7.287, 9.878], [8.276, 3.128, 10.2], [2.78, 1.608, 15.261], [9.003, 0.622, 8.029], [7.481, 0.161, 7.6], [4.707, 8.892, 15.346], [4.07, 5.06, 23.465], [5.22, 3.309, 23.89], [8.59, 8.54, 19.911], [5.876, 3.531, 18.235], [0.854, 6.772, 18.135], [0.546, 10.33, 18.536], [10.47, 3.319, 23.894], [4.301, 10.433, 19.765], [5.857, 6.079, 14.322], [1.853, 6.751, 20.054], [2.778, 3.317, 23.841], [9.52, 3.228, 19.858], [5.541, 5.061, 22.076], [2.05, 8.794, 18.435], [9.623, 6.89, 20.077], [5.54, 8.562, 22.073], [10.467, 10.318, 23.889], [6.043, 10.144, 18.153], [8.025, 10.316, 23.839], [8.067, 8.566, 21.882], [5.542, 1.564, 22.071], [7.077, 6.856, 16.423], [2.776, 10.314, 23.836], [1.678, 0.032, 20.229], [1.731, 4.256, 15.033], [2.82, 1.569, 21.881], [4.116, 0.19, 17.098], [2.818, 8.568, 21.877], [7.352, 10.007, 16.626], [5.218, 10.313, 23.886], [5.215, 6.811, 23.888], [4.338, 3.228, 19.709], [5.941, 6.764, 18.657], [1.406, 10.319, 22.363], [3.142, 1.61, 19.876], [8.069, 5.065, 21.884], [10.466, 6.815, 23.89], [9.564, 10.325, 19.999], [8.024, 6.819, 23.839], [7.289, 8.376, 18.395], [6.659, 3.313, 22.364], [8.276, 1.573, 19.714], [1.409, 3.319, 22.365], [4.327, 2.776, 17.064], [7.055, 6.812, 20.331], [8.07, 1.568, 21.883], [6.978, 10.338, 20.068], [8.028, 3.316, 23.841], [3.178, 5.039, 19.699], [4.068, 8.562, 23.462], [9.319, 8.566, 23.467], [8.594, 5.112, 19.858], [6.655, 6.812, 22.365], [9.322, 5.065, 23.468], [2.774, 6.818, 23.832], [4.074, 1.562, 23.465], [4.639, 5.263, 18.161], [0.409, 3.356, 18.33], [6.657, 10.314, 22.364], [0.29, 8.568, 22.077], [1.751, 3.268, 20.187], [6.982, 3.235, 20.191], [4.406, 6.812, 20.092], [1.946, 4.852, 18.108], [9.322, 1.568, 23.468], [3.399, 8.565, 19.876], [0.292, 1.571, 22.078], [2.819, 5.063, 21.879], [1.404, 6.817, 22.361], [7.206, 5.113, 18.444], [9.839, 1.418, 18.081], [0.29, 5.067, 22.075], [8.52, 8.283, 16.537], [3.284, 7.055, 14.036], [6.657, 9.307, 13.231], [9.92, 8.618, 18.09], [8.395, 5.221, 14.731], [10.309, 5.038, 15.266], [10.14, 3.385, 16.416], [2.366, 7.004, 16.727], [4.874, 7.725, 11.818], [6.872, 1.664, 18.105], [2.162, 7.708, 11.748], [4.723, 8.418, 18.121], [10.246, 3.708, 13.503], [3.178, 8.822, 16.579], [9.039, 6.254, 12.053], [0.088, 5.071, 12.105], [1.382, 2.492, 14.154], [1.337, 9.903, 16.338], [10.045, 5.169, 18.405], [8.498, 1.521, 15.823], [5.221, 7.902, 13.745], [3.764, 5.146, 15.801]]}, "structure_after_r2SCAN": {"cell_angstrom": [10.5, 10.5, 29.0], "elements": "O O O O O Si Si Si Si O Si Si O O O O O O O O Si Si O O Si Si O O O O Si O O Si Si O O Si O O Si Si Si Si O Si O O O O O O Si Si O O O Si O O O O O Si O O O O O Si O O Hf O Hf Hf Hf Hf O O O O O O O O O O O Hf O O O O O O O O O O O O O O Hf Hf Hf O O O O O Hf Hf Hf O O O O O Hf Hf Hf Hf Hf Hf O Hf O Hf Hf O O O O O Hf Hf O O Hf O O O Sn O O O O Sn O O O O O O O Sn O Sn Sn O O Sr Sn Sr", "tags": "0110100111100100111001010110001111000011111110111000011100000000001110012211112111212112212221211212122112122121212112121221222211221111212221121111111111111111111111", "positions_angstrom": [[1.5, 6.109, 8.441], [8.214, 0.776, 11.838], [0.815, 1.187, 14.546], [9.453, 1.032, 5.114], [0.974, 6.559, 13.621], [4.208, 8.184, 6.119], [9.647, 2.476, 5.909], [7.505, 5.871, 15.513], [2.22, 7.638, 13.434], [3.666, 9.384, 10.284], [8.305, 4.509, 9.23], [3.072, 6.487, 8.308], [7.533, 4.379, 7.81], [10.692, 7.089, 16.486], [8.498, 3.562, 5.496], [2.8, 2.696, 7.433], [2.207, 1.807, 9.729], [10.509, 2.047, 11.291], [7.953, 8.558, 10.938], [9.347, 2.106, 7.472], [7.524, 4.675, 6.224], [9.024, 1.711, 10.761], [7.769, 8.031, 7.553], [1.279, 4.266, 10.895], [6.704, 9.218, 7.583], [10.468, 6.382, 8.614], [1.822, 9.116, 14.002], [3.265, 4.152, 5.349], [8.193, 6.123, 5.84], [9.105, 8.671, 5.313], [1.53, 2.604, 11.012], [6.982, 4.547, 16.302], [9.208, 0.617, 9.587], [7.258, 9.897, 11.692], [9.963, 10.041, 5.626], [0.976, 9.902, 5.106], [5.645, 8.907, 6.398], [2.952, 1.328, 8.298], [6.003, 0.072, 10.848], [2.432, 2.402, 12.348], [8.612, 7.082, 10.73], [3.707, 7.872, 10.923], [1.099, 10.149, 15.022], [3.989, 1.895, 16.822], [9.816, 4.906, 8.778], [2.338, 2.895, 5.877], [10.072, 9.702, 15.296], [3.645, 6.725, 9.792], [7.749, 5.867, 9.992], [3.351, 7.867, 7.472], [0.69, 3.065, 5.744], [9.98, 10.101, 7.248], [4.397, 5.188, 5.987], [4.965, 10.135, 9.678], [5.827, 9.024, 8.901], [2.792, 1.928, 18.074], [5.934, 4.643, 5.784], [2.359, 10.478, 5.721], [3.961, 5.355, 7.556], [3.424, 9.337, 5.299], [2.252, 0.192, 7.353], [2.692, 1.472, 5.127], [4.458, 0.77, 8.562], [8.807, 7.499, 6.446], [10.143, 7.243, 7.309], [4.354, 6.725, 5.372], [10.008, 7.27, 9.886], [8.348, 3.138, 10.178], [3.406, 2.106, 15.355], [9.003, 0.622, 8.029], [7.481, 0.161, 7.6], [5.049, 9.154, 15.195], [4.946, 5.419, 23.558], [6.096, 3.668, 23.983], [9.356, 8.904, 19.98], [6.614, 3.866, 18.32], [1.486, 7.112, 18.284], [1.29, 10.684, 18.648], [11.346, 3.678, 23.987], [5.098, 10.801, 19.796], [6.299, 6.322, 14.481], [2.646, 7.11, 20.144], [3.654, 3.676, 23.934], [10.321, 3.56, 19.968], [6.416, 5.419, 22.169], [2.76, 9.162, 18.533], [10.44, 7.256, 20.054], [6.415, 8.921, 22.167], [11.342, 10.677, 23.982], [6.742, 10.508, 18.251], [8.9, 10.675, 23.933], [8.942, 8.925, 21.975], [6.417, 1.922, 22.164], [7.627, 7.201, 16.53], [3.651, 10.672, 23.93], [2.507, 0.378, 20.331], [2.228, 4.611, 15.024], [3.695, 1.928, 21.975], [4.78, 0.49, 17.097], [3.693, 8.926, 21.97], [7.926, 10.307, 16.656], [6.093, 10.671, 23.98], [6.091, 7.169, 23.982], [5.138, 3.595, 19.848], [6.68, 7.107, 18.74], [2.281, 10.677, 22.457], [3.929, 1.977, 19.951], [8.944, 5.423, 21.978], [11.342, 7.174, 23.983], [10.374, 10.67, 20.142], [8.899, 7.178, 23.933], [8.012, 8.734, 18.482], [7.535, 3.672, 22.458], [9.065, 1.913, 19.807], [2.284, 3.678, 22.459], [5.007, 3.048, 17.255], [7.878, 7.168, 20.407], [8.946, 1.927, 21.976], [7.792, 10.671, 20.159], [8.903, 3.675, 23.934], [3.938, 5.389, 19.782], [4.944, 8.92, 23.556], [10.194, 8.924, 23.561], [9.346, 5.442, 19.934], [7.53, 7.171, 22.458], [10.197, 5.424, 23.562], [3.65, 7.176, 23.926], [4.949, 1.921, 23.558], [5.362, 5.607, 18.255], [1.151, 3.667, 18.418], [7.532, 10.673, 22.457], [1.165, 8.926, 22.171], [2.558, 3.608, 20.287], [7.816, 3.603, 20.282], [5.19, 7.188, 20.185], [2.679, 5.145, 18.209], [10.198, 1.926, 23.562], [4.147, 8.922, 19.941], [1.167, 1.93, 22.171], [3.695, 5.421, 21.973], [2.28, 7.175, 22.454], [7.943, 5.457, 18.535], [10.535, 1.734, 18.183], [1.165, 5.425, 22.169], [9.134, 8.595, 16.632], [3.594, 7.109, 14.068], [6.853, 9.356, 13.145], [10.612, 9.023, 18.151], [8.927, 5.628, 14.82], [10.817, 5.354, 15.396], [10.75, 3.705, 16.556], [2.982, 7.325, 16.876], [5.05, 7.699, 11.785], [7.594, 1.994, 18.211], [2.35, 7.732, 11.818], [5.431, 8.755, 18.161], [10.618, 3.894, 13.697], [3.81, 9.129, 16.673], [9.132, 6.338, 12.092], [0.226, 5.24, 12.251], [1.907, 2.818, 14.213], [2.01, 10.215, 16.387], [10.778, 5.467, 18.487], [9.159, 1.805, 15.899], [5.478, 7.983, 13.699], [4.269, 5.363, 15.972]]}, "run_times": ["melt and quench of 2 cells with the learned potential PET-MAD, 64 runs (166 atoms): 2,169 to 5,450 s each on 4 vCPUs (AMD EPYC, Intel Xeon).", "r²SCAN relaxation, 127 runs (166 atoms): 110 to 1,096 s each on 16 vCPUs (AMD EPYC, Intel Xeon).", "HSE06 single point, 4 runs (166 atoms): 696 to 1,161 s each on 16 vCPUs (Intel Xeon)."]}